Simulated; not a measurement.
{"formula": "Ca2MgNiGa6", "space_group": "P-3m1", "property": "plasma frequency and Fermi velocity", "method": {"name": "r²SCAN", "program": "The DFT code and BoltzTraP2 26.3.1", "known_error": "In our tests on 28 metals, its plasma frequencies missed the measured ones by 13% in the median and were mostly too high, most of all in the magnets Fe and FeSn, at 1.7 and 2.6 times the measured."}, "notes": ["BoltzTraP2 interpolated the bands from 376 irreducible k-points. The sums over the Fermi surface are at 300 K, without spin–orbit coupling. The plasma frequency is Drude's, unscreened. All electrons are taken to have one mean free path λ, which isn't calculated. Correlations that make electrons heavier are left out."], "values": {"plasma_frequency_eV": 4.64, "rms_fermi_velocity_1e5_m_per_s": 6.68, "resistivity_times_mean_free_path_1e-16_ohm_m2": 15.9, "lowest_plasma_frequency_eV": 3.94, "highest_plasma_frequency_eV": 4.96, "resistivity_times_mean_free_path_along_best_axis_1e-16_ohm_m2": 14.5, "resistivity_times_mean_free_path_along_worst_axis_1e-16_ohm_m2": 19.5}, "structure": {"cell": {"a": 6.275, "c": 5.769}, "sites": [["Ca", "2d", "1/3", "2/3", 0.1578], ["Mg", "1a", 0, 0, 0], ["Ni", "1b", 0, 0, 0.5], ["Ga", "6i", 0.1961, 0.8039, 0.6726]], "relaxed_in": "r²SCAN", "starting_structure": "a calculated one from the Alexandria database"}, "ground_state": {"method": "r²SCAN", "program": "dft", "energy_above_hull_meV_per_atom": 91, "magnetic_order": "none"}, "notes_on_the_results": {"notes": ["The plasma frequency is 4.96 eV in the ab plane and 3.94 along c, with a root mean square of 4.64. On their own k-mesh, these sums have 0.36 states per eV and atom at the Fermi level.", "The resistivity times λ is 14.5 × 10⁻¹⁶ Ω m² in the ab plane and 19.5 along c, with a harmonic mean of 15.9."]}, "run_times": {"this_property": ["r²SCAN single point with band energies (10 atoms, 336 k-points, bands at 62 k-points): 24 s on 4 vCPUs (AMD EPYC).", "r²SCAN single point with band energies, 4 runs (10 atoms, 336 k-points): from 12 s (bands at 142 k-points) to 23 s (bands at 320 k-points) on 16 vCPUs (AMD EPYC), summing to 68 s.", "BoltzTraP2, band interpolation and Boltzmann transport, 3 runs (10 atoms, 5 bands): from 5 s (62 irreducible k-points) to 8 s (376 irreducible k-points) on 4 vCPUs (AMD EPYC), summing to 19 s.", "Together these used 21 vCPU-minutes."]}}